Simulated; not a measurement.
{"formula": "FePSe", "space_group": "P2_1/c", "property": "surface energy and band edges", "of": {"face": "(0 0 1)", "termination": "P, with Se at 0.34 Å beneath it as cut"}, "method": {"name": "r²SCAN on a slab, with HSE06 for the band edges that are marked so", "program": "dft", "known_error": "In our tests on ten faces, ionisation energies were on average 0.4 eV off in HSE06 and 0.8 in r²SCAN, and up to 1.1 and 1.7 too low (MgO), and seven faces' affinities 0.3 and 0.4 eV off on average, and up to 0.9 and 1.2; the surface energy is untested."}, "notes": ["The slab has no spin, so any moment that Fe would take up at the face is left out.", "The band edges given are the crystal's own.", "The surface stress is rough: in our test on one face of a metal, it went from 0.8 to 1.9 N/m with the mesh and the thickness.", "The cut breaks 6.2 Fe–P (2.29 Å), 6.2 Fe–Se (2.30 Å) and 3.1 Fe–Fe (2.88 Å) bonds per nm², for the two new faces together.", "The slab is bare and stoichiometric. A learned potential (PET-OMat) chose its cut and starting positions, from which r²SCAN relaxed it, with its middle held. A reconstruction may have been missed."], "caution": "Some of these results are doubtful; see the notes after them.", "values": {"surface_energy_J_per_m2": 0.83, "ionisation_energy_eV": 5.32, "electron_affinity_eV": 5.04, "ionisation_energy_hse06_eV": 5.93, "electron_affinity_hse06_eV": 4.98, "work_function_eV": 5.01, "gap_at_face_eV": 0.0, "tensile_surface_stress_averaged_over_directions_N_per_m": -1.0, "outer_atoms_move_out_from_slab_middle_A": {"P": -0.41}}, "structure": {"cell": {"a": 5.71, "b": 5.684, "c": 5.768, "beta": 112.29}, "sites": [["Fe", "4e", 0.2356, 0.0077, 0.2131], ["P", "4e", 0.3578, 0.1329, 0.6202], ["Se", "4e", 0.1619, 0.6273, 0.3163]], "relaxed_in": "r²SCAN", "starting_structure": "a calculated one from the Materials Project", "slab": {"atoms": 36, "thickness_A": 16.0, "surface_cell": {"a": 5.68, "b": 5.71, "gamma": 90.0}}}, "ground_state": {"method": "r²SCAN", "program": "dft", "energy_above_hull_meV_per_atom": 124, "magnetic_order": "none"}, "notes_on_the_results": {"notes": ["The surface energy isn't converged with thickness: a thinner slab gives 0.93 J/m².", "The face has states of its own at the Fermi level. Moments or a larger reconstruction could open a gap and lower the energy.", "The band edges in HSE06 rest on its gap for the crystal, of 0.95 eV. If this gap lies between the filled and the empty d levels of Fe, HSE06 may overstate it, since in pyrite it sets such levels over 1 eV farther apart than GW does (Zhang and Jiang, 2021, Front. Chem. 9, 747972).", "HSE06 was run on a mesh that is coarse for a slab with no gap, so its band edges are less sure.", "The surface stress isn't converged with thickness: a thinner slab gives -0.4 N/m.", "The remaining notes are on the crystal's structure and ground state.", "Another structure of this formula, one from OQMD in space group P2_1/c too but with its atoms arranged differently, lies 121 meV per atom below the crystal.", "In the search of magnetic orders, one start lost its moments as it relaxed, and ended about 121 meV per atom below the ground state that is given, in another structure. So the crystal has a lower form.", "In r²SCAN, a gap as narrow as this crystal's is often half the real one, or less."]}, "run_times": {"this_property": ["The learned potential PET-OMat, first guess at the structure, which DFT may not use (12 atoms): 8 s on 4 vCPUs (Intel Xeon).", "The learned potential PET-OMat, screening and relaxations of candidate slabs, 3 runs (at most 128 atoms): from 30 s (1 face) to 4.6 min (14 faces) on 16 vCPUs (AMD EPYC), summing to 6.0 min.", "r²SCAN relaxation in a fixed cell, 9 runs (cell with vacuum): from 17 s (24 atoms, 16 k-points, 6 steps) to 78 s (36 atoms, 49 k-points, 7 steps) on 16 vCPUs (AMD EPYC), summing to 5.5 min.", "r²SCAN single point, 10 runs: from 12 s (24 atoms, 16 k-points, cell with vacuum) to 78 s (36 atoms, 100 k-points, cell with vacuum) on 16 vCPUs (AMD EPYC), summing to 6.3 min.", "r²SCAN single point, 2 runs (24 atoms, 16 k-points, cell with vacuum): 22 to 27 s each on 4 vCPUs (AMD EPYC).", "HSE06 single point with band energies (12 atoms, 96 k-points, bands at 3 k-points): 29 s on 16 vCPUs (AMD EPYC).", "HSE06 single point (12 atoms, 96 k-points): 51 s on 16 vCPUs (AMD EPYC).", "r²SCAN single point with band energies, 2 runs (12 atoms, bands at 1 k-point): 10 s (96 k-points) and 13 s (5×5×5 k-mesh) on 4 vCPUs (AMD EPYC).", "HSE06 single point, 3 runs (24 atoms, 16 k-points, cell with vacuum): 82 to 97 s each on 16 vCPUs (AMD EPYC), summing to 4.5 min.", "Together these used 6.4 vCPU-hours.", "These runs were for 3 cuts of its faces together."]}}